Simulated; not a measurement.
{"formula": "La8Bi5Sb", "space_group": "I-4", "property": "orbital make-up of the electronic states", "method": {"name": "r²SCAN+rVV10, with Löwdin's projections of the states", "program": "our DFT code", "known_error": "In our tests on 61 crystals, our DFT code and VASP agreed within 0.05 eV on a centre and 1 point on a share nine times in ten, but another choice of orbitals often changes a share by 10 to 60% of itself, and typically moves a centre by 0.1 eV, or by 0.3 for an early metal's d and 0.7 for a metal's p."}, "notes": ["Our DFT code projects the states on free atoms' orbitals, made orthogonal by Löwdin's method, and our own script averages over energy, so counts and shares are approximate.", "A shell's centre is the mean energy of the middle 80% of its filled states, over all its element's atoms, and its marks are the means around their 10% and 90% points. Its count includes its share of the bonds, so a formally empty shell has one too.", "Energies are from the Fermi level, and states are counted down to −12 eV, or −17 for La 5d, Bi 6s, Bi 6p, Sb 5s and Sb 5p. A shell may have gaps between its marks, so its centre is a mean and needn't be a level. Weight in a distant band can pull a mark far out, and the centre too.", "Densities of states are of both spins, and are converged to about 5%, except beside narrow peaks and in dips. Those at the Fermi level are averaged over about 0.1 eV, so beside a steep edge they take in its tail.", "The rest of the states lies in shells that aren't named, such as most elements' outer s, or in no orbital, as between the atoms. Most metals' empty p shells aren't projected on, so their neighbours' counts and shares take in part of that weight.", "The d shell of La is wide enough to take in part of the neighbours' states, so its weight in the filled states and at the Fermi level can be too high.", "The f shell of La is empty in the free atom, so its count is mixed in from other states, and its weight in the filled states and at the Fermi level depends much on the projection.", "These states are calculated without spin–orbit coupling, which would split Bi 6p and Sb 5p."], "caution": "The crystal's structure or ground state is in some doubt; see the notes after the results.", "structure": {"cell": {"a": 9.824, "c": 9.844}, "sites": [["La", "8g", 0.0696, 0.3217, 0.9476], ["La", "8g", 0.0712, 0.1838, 0.3031], ["Bi", "2a", 0, 0, 0], ["Bi", "8g", 0.1231, 0.2487, 0.6259], ["Sb", "2c", 0, 0.5, 0.25]], "relaxed_in": "r²SCAN+rVV10", "starting_structure": "a calculated one from the Alexandria database"}, "values": {"filled_shells": {"La 5d": {"electrons_per_atom": 2.1, "centre_eV": -2.05, "lower_mark_eV": null, "upper_mark_eV": -0.2}, "La 4f": {"electrons_per_atom": 0.1, "centre_eV": -1.66, "lower_mark_eV": -3.9, "upper_mark_eV": -0.2}, "Bi 6s": {"electrons_per_atom": 1.6, "centre_eV": -10.94, "lower_mark_eV": -11.1, "upper_mark_eV": -10.8}, "Bi 6p": {"electrons_per_atom": 3.6, "centre_eV": -2.51, "lower_mark_eV": -3.6, "upper_mark_eV": -1.7}, "Sb 5s": {"electrons_per_atom": 1.5, "centre_eV": -9.38, "lower_mark_eV": -9.4, "upper_mark_eV": -9.2}, "Sb 5p": {"electrons_per_atom": 3.6, "centre_eV": -2.65, "lower_mark_eV": -3.6, "upper_mark_eV": -1.8}}, "states_at_the_fermi_level_per_eV_per_atom": 0.82, "mean_states_per_eV_per_atom_in_ranges_from_the_fermi_level": {"−1.5 to 0 eV": 0.32, "−0.3 to 0 eV": 0.64, "0 to 0.3 eV": 0.9, "0 to 1.5 eV": 1.58}, "shares_at_the_fermi_level_percent": {"La 5d": 83, "La 4f": 6, "Bi 6p": 4, "Sb 5p": 1, "the rest": 6}, "states_at_the_fermi_level_per_eV_per_atom_of_its_element": {"La 5d": 1.19, "La 4f": 0.092, "Bi 6s": 0.007, "Bi 6p": 0.093, "Sb 5s": 0.007, "Sb 5p": 0.087}}, "ground_state": {"method": "r²SCAN+rVV10", "program": "our DFT code", "energy_above_hull_meV_per_atom": 17, "magnetic_order": "ferromagnetic"}, "notes_on_the_results": {"notes": ["Part of La 5d lies far down, among the s bands, which pull its lower mark down to −6.3 eV, so that isn't given as a value.", "Within 1.5 eV of the Fermi level the density of states, per eV and atom and averaged over about 0.1 eV, is highest (5.23) at the upper end of that range. Within 1.5 eV of the Fermi level it is lowest (0.005) at −1.00 eV.", "The remaining notes are on the crystal's structure and ground state.", "DFT often gives a metal weak moments that the real one lacks, so this one's may not be real."]}, "run_times": {"this_property": ["Our DFT code, r²SCAN+rVV10 single point with density of states, 2 runs (14 atoms, 5×5×5 k-mesh, 10×10×10 k-mesh for the density of states, spin-polarised): 4.8 to 5.1 min each on 16 vCPUs (AMD EPYC)."]}}